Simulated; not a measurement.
{"formula": "Au2TlP", "space_group": "I-42d", "property": "effective masses", "method": {"name": "r²SCAN+rVV10 without spin–orbit coupling or phonons, as the bare bands' conductivity masses, averaged over each edge's carriers at 300 K", "program": "The DFT code and BoltzTraP2 26.3.1", "known_error": "Without spin–orbit coupling, masses in compounds of Tl, Pb, Bi, Po or At can be far off, and in our tests on two lead chalcogenides were about four times the measured ones or more."}, "notes": ["A carrier's mass is the harmonic mean over directions.", "The distance to the next band is the least at one k-point, among the states within 0.1 eV of the edge.", "Spin–orbit coupling on its heavy atoms can change the masses markedly.", "Coordinates of k are in the reciprocal axes of the conventional cell.", "The remaining notes are on the crystal's structure and ground state.", "The ground state's two gaps alone don't show whether spin–orbit coupling has inverted the bands.", "Without spin–orbit coupling, a narrow gap in r²SCAN+rVV10 of a compound of Sb, Te, Hg or Tl can be too wide as well as too narrow.", "With spin–orbit coupling a gap in r²SCAN+rVV10 is usually too narrow, unless the bands are inverted, so it needn't be nearer the real one than the gap without."], "values": {"electron_mass_mₑ": 0.23, "electron_masses_by_direction_mₑ": {"in the ab plane": 0.46, "along c": 0.11}, "electron_density_of_states_mass_mₑ": 1.1, "effective_density_of_conduction_states_at_300_K_per_cm3": 3e+19, "conduction_bottom_at": "near k = (0.36, 0.36, 0.6)", "distance_to_the_next_conduction_band_eV": 1.03, "hole_mass_mₑ": 0.7, "hole_masses_by_direction_mₑ": {"in the ab plane": 0.49, "along c": 4.7}, "hole_density_of_states_mass_mₑ": 3.3, "effective_density_of_valence_states_at_300_K_per_cm3": 1.5e+20, "valence_top_at": "near k = (0.42, 0, 0.75)", "distance_to_the_next_valence_band_eV": 0.06}, "structure": {"cell": {"a": 5.285, "c": 14.491}, "sites": [["Au", "8d", 0.3745, 0.25, 0.125], ["Tl", "4a", 0, 0, 0], ["P", "4b", 0, 0, 0.5]], "relaxed_in": "r²SCAN+rVV10", "starting_structure": "a calculated one from the Alexandria database"}, "ground_state": {"method": "r²SCAN+rVV10", "program": "dft", "energy_above_hull_meV_per_atom": 110, "magnetic_order": "none"}, "run_times": {"this_property": ["r²SCAN+rVV10 single point with band energies, 2 runs (8 atoms, 147 k-points): 14 s (bands at 2 k-points) and 20 s (bands at 30 k-points) on 4 vCPUs (Intel Xeon).", "r²SCAN+rVV10 single point with band energies, 5 runs (8 atoms, 147 k-points): from 13 s (bands at 251 k-points) to 41 s (bands at 320 k-points) on 16 vCPUs (Intel Xeon), summing to 2.4 min.", "BoltzTraP2, band interpolation and Boltzmann transport (8 atoms, 4 bands, 661 irreducible k-points): 14 s on 4 vCPUs (AMD EPYC).", "Together these used 42 vCPU-minutes."]}}